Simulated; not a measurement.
{"material": "amorphous SiO₂/largely crystalline HfO₂ with an oxide layer of 50% Al and 50% Na", "family": "dipole layers between amorphous silica and largely crystalline hafnia", "design": {"dopant": "Na", "codopant": "Al", "share": 50}, "added_cations_1e14_per_cm2": {"Al": 3.63, "Na": 3.63}, "method": "Learned potentials made this structure. NEP89 quenched the two films, and PET-MAD relaxed them, and then, with every mass set to 25 u, melted the middle of the stack at 5000 K, held it at 3200 K for 4.5 ps, cooled it to 1400 K in 9 ps and then to 100 K, and relaxed it. r²SCAN at 500 eV (PAW, Γ point, dipole correction) then relaxed it for up to 12 steps, towards 0.12 eV/Å. Atoms tagged 0 stayed where the potentials put them, and those tagged 2 moved as one body. The undoped stacks' and crystalline oxides' values were calculated beforehand in the DFT code, with the same PAW files. A threshold shift is the vacuum step of a blank, which is the same stack with a layer of HfO₂, less this stack's.", "check_against_measurements": "This method missed its check: for six elements, differences between mean shifts were 0.32 V off, where 0.25 was allowed and predicting no change gives 0.44. That supports a large change's direction, and not its size. The other quantities are unchecked. Measured with Al alone, in other stacks: +40 mV for each 10¹⁴/cm² (Suarez-Segovia et al., IEEE Electron Device Letters), and +0.12 V for 0.56 nm of its oxide (Zheng et al., IEEE Transactions on Electron Devices, 2022). No measured shift was compared for Na.", "limits": "There is no silicon channel, gate metal or fixed charge, and the layer was put at the interface by hand. The potentials have no explicit long-range electrostatics. PET-MAD's energies favour large dipoles more than r²SCAN's do, so it probably exaggerates differences between layers. The slab's free faces can set its gap. The melt's height is fixed by an assumed volume for each oxide, which the added thickness mostly repeats.", "note": "This is one small glass. Its step scatters from glass to glass by 0.6 to 1.2 V, depending on the layer, so only the mean of many is a prediction. A state's shares are as the DFT code divides it among the atoms, and another division would give other shares.", "zero_of_the_shifts": "The blank only adds HfO₂ to HfO₂, which should shift nothing, yet its vacuum step lies 0.26 ± 0.05 V from that of the stack with no layer, for an unknown cause. So the zero of these shifts is unsure by about that much, and those from the blank were mostly more negative than the measured ones.", "threshold_shift_of_all_cells_V": {"mean": -0.811, "standard_error": 0.077, "cells": 125, "mean_from_the_stack_with_no_layer": -0.545}, "r2SCAN": {"vacuum_step_hafnia_less_silica_eV": -1.665, "slab_gap_eV": 3.939, "highest_filled_state_shares": {"Si": 0.04, "O": 0.95, "Hf": 0.0, "Al": 0.0, "Na": 0.0}, "lowest_empty_state_shares": {"Si": 0.0, "O": 0.39, "Hf": 0.61, "Al": 0.0, "Na": 0.0}, "threshold_shift_V": -0.356, "largest_force_left_eV_per_angstrom": 0.119, "dopants": {"Al": {"effective_coordination_number": 4.04, "oxygen_bond_angstrom": 1.782, "share_of_its_oxygens_on_Si": 0.33, "share_of_its_oxygens_on_Hf": 0.73}, "Na": {"effective_coordination_number": 4.25, "oxygen_bond_angstrom": 2.341, "share_of_its_oxygens_on_Si": 0.53, "share_of_its_oxygens_on_Hf": 0.53}}, "Si_O_Si_bridges": 44, "oxygens_on_one_Si": 9, "O_O_bonds": 0}, "structure_from_the_learned_potentials": {"cell_angstrom": [10.5, 10.5, 28.0], "elements": "Si O O Si O O Si O O O O O O O O O O O Si Si O Si O O O O Si Si O O Si O O Si Si O Si O Si Si O O O O Si Si O O O O O O O Si Si O O O Si Si Si O O Si O O O Si O O O Si O Hf Hf O Hf O O O Hf O O Hf O O O O O O Hf Hf Hf O O O O Hf O Hf Hf O O Hf Hf O O Hf O Hf Hf O Hf O Hf O Hf O O O O O Hf O O Hf O O O Hf O O O O O O O O O O O Hf O Hf Al O O O Al Na Na Al O O O Na O Na Al O", "tags": "1101100101110010011011110110010001000101000001111001001000110110100010101112221221122122211212112222111212211222211211112211221211212112212211121111111111111111", "positions_angstrom": [[5.449, 9.739, 10.874], [3.236, 6.627, 9.877], [6.627, 9.704, 5.402], [9.458, 2.341, 11.908], [8.933, 6.274, 11.787], [6.718, 4.893, 7.596], [4.509, 2.993, 8.309], [5.876, 2.942, 9.185], [7.6, 8.615, 7.694], [1.854, 4.359, 13.597], [4.807, 6.305, 13.462], [9.226, 9.165, 9.895], [5.556, 5.339, 5.259], [1.045, 4.351, 5.919], [4.14, 9.856, 9.912], [8.348, 3.036, 8.259], [1.243, 9.675, 5.533], [7.54, 4.77, 10.118], [2.177, 7.122, 11.041], [0.204, 8.68, 6.309], [6.739, 9.683, 9.939], [6.673, 1.352, 12.695], [5.356, 8.352, 11.721], [1.186, 8.27, 10.389], [4.457, 6.346, 7.378], [5.912, 2.196, 13.839], [4.435, 7.823, 12.974], [7.862, 9.688, 6.479], [9.864, 2.401, 6.222], [1.267, 5.954, 11.67], [4.021, 10.445, 8.419], [7.293, 3.114, 5.811], [2.915, 6.08, 5.286], [0.369, 3.356, 9.767], [3.371, 5.82, 8.441], [4.822, 3.277, 6.73], [7.117, 3.914, 8.84], [9.975, 1.146, 12.866], [1.555, 5.878, 6.175], [8.833, 5.898, 10.162], [3.652, 4.265, 8.858], [3.831, 10.454, 5.298], [1.917, 5.953, 7.756], [3.85, 1.557, 8.508], [6.113, 4.17, 6.257], [1.081, 4.401, 12.166], [7.539, 7.123, 9.886], [9.004, 5.892, 14.488], [5.581, 0.577, 11.776], [1.891, 1.73, 6.151], [5.171, 9.845, 7.437], [9.942, 4.638, 9.92], [8.015, 0.734, 6.967], [0.844, 2.901, 6.656], [8.965, 6.963, 13.258], [9.223, 9.119, 5.801], [2.683, 10.059, 7.583], [0.941, 3.118, 8.269], [10.454, 8.247, 9.313], [7.76, 8.601, 9.323], [2.395, 0.167, 6.096], [2.945, 7.832, 12.303], [7.805, 2.238, 11.918], [8.362, 2.306, 6.788], [10.09, 3.754, 12.47], [4.749, 7.971, 5.379], [0.517, 7.113, 5.918], [4.431, 6.442, 5.764], [9.839, 6.796, 9.136], [0.293, 8.938, 7.916], [10.032, 2.08, 10.398], [5.069, 9.499, 5.838], [3.296, 8.877, 17.832], [9.138, 3.456, 16.434], [9.099, 10.078, 17.249], [3.679, 9.044, 20.922], [4.797, 7.296, 21.211], [6.162, 0.293, 22.683], [7.292, 3.149, 17.211], [3.678, 5.55, 20.922], [4.794, 0.295, 21.208], [10.341, 7.316, 19.13], [7.466, 0.375, 15.961], [7.46, 9.039, 22.311], [3.679, 2.047, 20.92], [9.649, 1.67, 17.264], [8.93, 5.542, 20.923], [6.206, 2.039, 20.725], [8.604, 0.289, 22.733], [0.995, 6.56, 15.822], [6.862, 9.121, 14.883], [2.212, 9.043, 22.315], [4.127, 5.669, 17.963], [3.355, 3.797, 22.735], [7.516, 0.135, 13.48], [4.769, 3.911, 18.943], [8.604, 3.788, 22.732], [4.794, 3.798, 21.208], [8.609, 7.291, 22.739], [7.457, 2.038, 22.309], [0.62, 8.448, 15.194], [5.077, 7.17, 18.98], [2.286, 3.148, 18.236], [2.209, 2.045, 22.31], [1.963, 4.895, 15.478], [0.913, 3.796, 22.684], [8.931, 9.039, 20.922], [1.569, 9.285, 18.707], [0.623, 3.853, 16.436], [10.048, 7.291, 21.214], [10.044, 3.79, 21.209], [0.96, 9.034, 20.731], [7.46, 5.54, 22.311], [9.024, 5.472, 17.2], [5.658, 9.13, 18.517], [3.361, 7.298, 22.741], [0.699, 2.056, 18.603], [6.539, 5.791, 15.928], [3.948, 4.564, 15.964], [5.533, 9.168, 16.515], [6.208, 9.037, 20.727], [6.167, 7.291, 22.685], [6.396, 2.069, 15.782], [10.265, 0.146, 19.081], [6.163, 3.794, 22.683], [2.209, 5.546, 22.314], [4.704, 1.753, 16.681], [0.956, 2.039, 20.727], [10.109, 3.805, 19.067], [3.908, 2.063, 18.42], [6.207, 5.541, 20.726], [4.858, 8.785, 14.22], [0.957, 5.539, 20.729], [0.354, 8.974, 17.183], [8.226, 8.203, 16.157], [3.355, 0.297, 22.733], [8.929, 2.038, 20.919], [9.87, 10.183, 15.233], [0.918, 7.29, 22.69], [0.914, 0.295, 22.684], [4.913, 0.365, 19.134], [0.313, 5.629, 18.366], [2.244, 0.675, 18.59], [10.045, 0.29, 21.209], [8.167, 6.42, 15.947], [8.522, 2.508, 14.842], [4.076, 6.919, 16.212], [7.558, 7.789, 13.53], [4.997, 5.834, 15.166], [10.461, 9.733, 11.852], [6.394, 6.132, 11.635], [3.832, 8.664, 16.083], [2.409, 9.07, 15.129], [1.604, 3.55, 10.862], [2.258, 5.888, 18.122], [7.312, 4.995, 18.823], [10.231, 7.995, 13.403], [7.493, 1.614, 18.995], [9.016, 0.869, 14.306], [7.53, 9.795, 18.421]]}, "structure_after_r2SCAN": {"cell_angstrom": [10.5, 10.5, 28.0], "elements": "Si O O Si O O Si O O O O O O O O O O O Si Si O Si O O O O Si Si O O Si O O Si Si O Si O Si Si O O O O Si Si O O O O O O O Si Si O O O Si Si Si O O Si O O O Si O O O Si O Hf Hf O Hf O O O Hf O O Hf O O O O O O Hf Hf Hf O O O O Hf O Hf Hf O O Hf Hf O O Hf O Hf Hf O Hf O Hf O Hf O O O O O Hf O O Hf O O O Hf O O O O O O O O O O O Hf O Hf Al O O O Al Na Na Al O O O Na O Na Al O", "tags": "1101100101110010011011110110010001000101000001111001001000110110100010101112221221122122211212112222111212211222211211112211221211212112212211121111111111111111", "positions_angstrom": [[5.452, 9.759, 10.836], [3.251, 6.617, 9.874], [6.627, 9.704, 5.402], [9.456, 2.362, 11.893], [8.913, 6.258, 11.756], [6.718, 4.893, 7.596], [4.509, 2.993, 8.309], [5.875, 2.949, 9.185], [7.6, 8.615, 7.694], [1.965, 4.335, 13.578], [4.938, 6.226, 13.277], [9.232, 9.142, 9.888], [5.556, 5.339, 5.259], [1.045, 4.351, 5.919], [4.124, 9.847, 9.901], [8.348, 3.036, 8.259], [1.243, 9.675, 5.533], [7.556, 4.763, 10.107], [2.17, 7.081, 11.022], [0.204, 8.68, 6.309], [6.75, 9.707, 9.913], [6.634, 1.395, 12.637], [5.366, 8.353, 11.638], [1.189, 8.23, 10.362], [4.457, 6.346, 7.378], [5.875, 2.261, 13.765], [4.476, 7.744, 12.864], [7.862, 9.688, 6.479], [9.864, 2.401, 6.222], [1.264, 5.918, 11.653], [4.021, 10.445, 8.419], [7.293, 3.114, 5.811], [2.915, 6.08, 5.286], [0.385, 3.364, 9.769], [3.371, 5.82, 8.441], [4.822, 3.277, 6.73], [7.117, 3.914, 8.84], [9.951, 1.141, 12.828], [1.555, 5.878, 6.175], [8.838, 5.895, 10.139], [3.652, 4.265, 8.858], [3.831, 10.454, 5.298], [1.917, 5.953, 7.756], [3.85, 1.557, 8.508], [6.113, 4.17, 6.257], [1.137, 4.37, 12.184], [7.536, 7.12, 9.856], [8.952, 5.989, 14.432], [5.552, 0.621, 11.706], [1.891, 1.73, 6.151], [5.171, 9.845, 7.437], [9.961, 4.644, 9.917], [8.015, 0.734, 6.967], [0.844, 2.901, 6.656], [8.929, 7.029, 13.18], [9.223, 9.119, 5.801], [2.683, 10.059, 7.583], [0.941, 3.118, 8.269], [10.449, 8.218, 9.295], [7.759, 8.604, 9.316], [2.395, 0.167, 6.096], [2.957, 7.762, 12.281], [7.8, 2.271, 11.89], [8.362, 2.306, 6.788], [10.133, 3.741, 12.484], [4.749, 7.971, 5.379], [0.517, 7.113, 5.918], [4.431, 6.442, 5.764], [9.822, 6.78, 9.085], [0.293, 8.938, 7.916], [10.035, 2.092, 10.388], [5.069, 9.499, 5.838], [3.113, 8.406, 17.688], [9.161, 3.336, 16.417], [9.0, 9.89, 17.106], [3.66, 8.699, 20.795], [4.778, 6.95, 21.084], [6.143, -0.053, 22.557], [7.27, 3.119, 17.15], [3.659, 5.204, 20.796], [4.776, -0.051, 21.082], [10.599, 7.035, 18.97], [7.302, 0.328, 15.942], [7.441, 8.693, 22.185], [3.66, 1.701, 20.794], [9.66, 1.494, 17.123], [8.911, 5.196, 20.796], [6.187, 1.693, 20.598], [8.586, -0.057, 22.607], [1.077, 6.63, 15.405], [6.766, 9.086, 14.814], [2.193, 8.697, 22.189], [4.284, 5.249, 17.735], [3.336, 3.451, 22.608], [7.431, 0.166, 13.43], [4.618, 3.539, 18.831], [8.585, 3.442, 22.606], [4.775, 3.452, 21.082], [8.59, 6.945, 22.613], [7.438, 1.692, 22.183], [0.637, 8.508, 14.974], [5.126, 6.798, 18.791], [2.167, 2.648, 17.8], [2.19, 1.7, 22.184], [2.104, 5.024, 15.437], [0.894, 3.45, 22.558], [8.912, 8.693, 20.795], [1.416, 8.837, 18.546], [0.55, 4.1, 16.323], [10.03, 6.945, 21.087], [10.026, 3.444, 21.083], [0.941, 8.688, 20.605], [7.441, 5.194, 22.185], [9.006, 5.396, 17.194], [5.67, 8.802, 18.398], [3.342, 6.952, 22.615], [0.662, 1.64, 18.505], [6.48, 5.87, 15.962], [4.266, 4.308, 15.834], [5.407, 8.858, 16.435], [6.189, 8.691, 20.601], [6.148, 6.945, 22.558], [6.312, 2.078, 15.716], [10.153, -0.191, 18.948], [6.144, 3.448, 22.556], [2.19, 5.2, 22.188], [4.714, 1.455, 16.616], [0.937, 1.693, 20.6], [10.122, 3.478, 18.925], [3.79, 1.655, 18.288], [6.188, 5.195, 20.6], [4.815, 8.691, 14.127], [0.938, 5.194, 20.602], [0.216, 8.766, 16.971], [8.114, 8.163, 16.107], [3.336, -0.049, 22.607], [8.91, 1.692, 20.792], [9.726, 10.105, 15.112], [0.899, 6.944, 22.563], [0.895, -0.051, 22.558], [4.847, -0.008, 19.01], [0.41, 5.253, 18.231], [2.18, 0.254, 18.596], [10.026, -0.056, 21.083], [8.169, 6.385, 15.943], [8.485, 2.459, 14.818], [3.77, 6.629, 15.783], [7.524, 7.858, 13.428], [5.067, 5.71, 14.973], [10.517, 9.833, 11.703], [6.411, 6.102, 11.533], [3.703, 8.424, 15.95], [2.4, 9.203, 15.063], [1.626, 3.524, 10.86], [2.364, 5.41, 17.755], [7.376, 4.949, 18.728], [10.191, 8.068, 13.214], [7.385, 1.408, 18.802], [8.944, 0.842, 14.214], [7.471, 9.567, 18.341]]}, "run_times": ["melt and quench of 2 cells with the learned potential PET-MAD, 64 runs (160 atoms): 2,497 to 6,176 s each on 4 vCPUs (AMD EPYC, Intel Xeon).", "r²SCAN relaxation, 125 runs (160 atoms): 102 to 936 s each on 16 vCPUs (AMD EPYC, Intel Xeon).", "HSE06 single point, 4 runs (160 atoms): 386 to 855 s each on 16 vCPUs (AMD EPYC, Intel Xeon)."]}